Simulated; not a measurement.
{"formula": "Co2MnSn", "space_group": "Fm-3m", "property": "relaxed structure and ground state", "method": {"name": "r²SCAN+D4", "program": "dft", "in_general": "The crystal is relaxed with density functional theory in a plane-wave PAW code, using r²SCAN+D4, with spin. That is r²SCAN, a meta-GGA functional, with the D4 correction for dispersion forces. DFT starts from a learned potential's guess (PET-MAD or PET-OMat) where that lies near the starting structure, and from the starting structure too where the guess goes far. A few collinear magnetic orders are tried wherever a moment survives, and the relaxation keeps the starting symmetry unless such an order lowers it. All this is at 0 K, for perfectly ordered crystals, without zero-point energy, spin–orbit coupling or a Hubbard U. D4 adds an attraction between pairs of atoms, whose strength goes by their elements, their numbers of neighbours and their estimated charges, and a term for triples. For many elements the pairs' strength can change abruptly with the number of neighbours, which put steps of up to 40 meV per atom in the energies of their measured crystals as we scaled the cells. Such steps turned up with Be, Na, Mg, K, Ca, Cr, Mn, Fe, Co, Ni, Rb, Sr, Tc, Ru, Pd, In, Sn, Cs, Ba, Eu, Re, Os, Tl and Pb, though seldom with some of them. Smaller ones, of up to about 7 meV per atom, also turned up with some of the other elements, most often Mo and W.", "caveats": ["Grey tin, the reference for Sn, really lies about 0.02 eV per atom below white tin, the metal (Mehl et al., arXiv:2010.07168), and r²SCAN makes that 0.13. So a metal's formation energy can be about 0.1 eV too high for each Sn atom, as our fit to measured intermetallics also finds, with a wide scatter. That changes its energy above competing phases only as far as elemental Sn is one of those competing phases.", "In our tests, without D4, r²SCAN made most magnetic metals' net moments too large, a few by over half. A weak moment can be several times too large, and even a large one may not be real.", "r²SCAN puts the magnetic metals Cr, Fe and Co too low in energy beside many of their compounds, so one that has been made can seem unstable, most of all where that element is among its competing phases. In our tests, the formation energies of CoSb, Co₂P, Zr₂Co, HfCo₂, FeGe, FeSi and Cr₃Si lay about 0.1 to 0.2 eV per atom above measured ones, but those of Pt's alloys with Cr or Fe (CrPt₃, FePt, FePt₃ and Fe₃Pt) lay about as far below."]}, "notes": ["r²SCAN puts the magnetic metals Cr, Fe and Co too low in energy beside many of their compounds, so one that has been made can seem unstable, most of all where that element is among its competing phases. In our tests, the formation energies of CoSb, Co₂P, Zr₂Co, HfCo₂, FeGe, FeSi and Cr₃Si lay about 0.1 to 0.2 eV per atom above measured ones, but those of Pt's alloys with Cr or Fe (CrPt₃, FePt, FePt₃ and Fe₃Pt) lay about as far below. Grey tin, the reference for Sn, really lies about 0.02 eV per atom below white tin, the metal (Mehl et al., arXiv:2010.07168), and r²SCAN makes that 0.13. So a metal's formation energy can be about 0.1 eV too high for each Sn atom, as our fit to measured intermetallics also finds, with a wide scatter. That changes its energy above competing phases only as far as elemental Sn is one of those competing phases.", "In our tests, without D4, r²SCAN made most magnetic metals' net moments too large, a few by over half. A weak moment can be several times too large, and even a large one may not be real.", "The dispersion term of r²SCAN+D4 can change abruptly with an atom's number of neighbours. As we scaled measured crystals' cells, this put steps of up to 36 meV per atom in the energies of some with Mn, and of up to 9 meV per atom in the energies of some with Co, and of up to 7 meV per atom in the energies of some with Sn. We didn't check this crystal or its elements' references for such a step. One could make its cell and energy wrong."], "structure": {"cell": {"a": 5.933}, "sites": [["Co", "8c", 0.25, 0.25, 0.25], ["Mn", "4a", 0, 0, 0], ["Sn", "4b", 0.5, 0.5, 0.5]], "relaxed_in": "r²SCAN+D4", "starting_structure": "a measured one from the Crystallography Open Database", "before_relaxation": {"space_group": "Fm-3m", "cell": {"a": 6.01}, "sites": [["Co", "8c", 0.25, 0.25, 0.25], ["Mn", "4a", 0, 0, 0], ["Sn", "4b", 0.5, 0.5, 0.5]]}}, "values": {"volume_Å3_per_atom": 13.05, "density_g_per_cm3": 9.27, "formation_energy_eV_per_atom": -0.159, "band_gap_eV": 0.0, "magnetic_order": "ferromagnetic", "net_spin_moment_μB_per_formula_unit": 5.18, "largest_atomic_spin_moment_μB": 3.38}, "measured": ["Measured at an unlisted temperature: a = 6.010 Å (Monatshefte für Chemie 107, 977, 1976; COD 1525316). The relaxed volume is 3.8% smaller."], "notes_on_the_results": {"notes": ["Relaxed Co₂MnSn: space group Fm-3m, 4 atoms in the primitive cell, 13.05 Å³ per atom, 9.27 g/cm³", "Neighbours: Co has 4 Mn at 2.57 Å, 4 Sn at 2.57 Å and 6 Co at 2.97 Å. Mn has 8 Co at 2.57 Å and 6 Sn at 2.97 Å. Sn has 8 Co at 2.57 Å and 6 Mn at 2.97 Å.", "Formation energy: −0.159 eV per atom, from ferromagnetic fcc Co (space group Fm-3m; r²SCAN+D4 puts this form 26 meV per atom lower than hcp Co), antiferromagnetic δ-Mn (space group Im-3m, not its usual form) and grey Sn (space group Fd-3m).", "Magnetism: ferromagnetic, with a net moment of 5.18 μB per formula unit (μ₀M = 1.156 T). The moments within atomic spheres, whose radii are about 0.4 of each atom's shortest bond and so grow with it, are Co 1.06, Mn 3.38, Sn −0.06 μB.", "This is the lowest state found from eight collinear starts. On the structure relaxed from parallel spins, rougher runs with fewer k-points give the states these energies in meV per Co or Mn atom, by the share of pairs that are opposed: parallel, 0; 1/4 of Co–Mn at 2.57 Å and 1/3 of Co–Co at 2.97 Å (1.3 μB on Co), +102; 1/4 of Co–Mn at 2.57 Å and half of Co–Co at 2.97 Å (1.3 μB on Co), +124. With each relaxed and with the full k-points, the best other state of short period lies 109 meV per Co or Mn atom higher. An order that turns over less often, as with two layers up and two down, or unevenly, as with one spin in four, lies closer to parallel spins, at +102 meV per Co or Mn atom in the rougher runs, but isn't counted as the best other state. The list leaves out further states, from +164 up.", "Band gap (r²SCAN+D4): none, so it is a metal. The density of states at the Fermi level, averaged over about 0.1 eV, is 0.37 per eV per atom. Its spin polarisation is 34%, in favour of the majority spin."]}, "run_times": {"this_calculation": ["r²SCAN+D4 single point, 10 runs (spin-polarised): from 4 s (4 atoms, 6×6×6 k-mesh) to 58 s (8 atoms, 432 k-points, light settings) on 4 vCPUs, summing to 3.3 min.", "r²SCAN+D4 single point (16 atoms, 216 k-points, spin-polarised, light settings): 14 s on 16 vCPUs (AMD EPYC).", "r²SCAN+D4 relaxation (4 atoms, 9×9×9 k-mesh, spin-polarised, 4 steps): 28 s on 4 vCPUs (Intel Xeon).", "r²SCAN+D4 relaxation, 3 runs (spin-polarised): from 20 s (4 atoms, 16×16×16 k-mesh, 3 steps) to 77 s (8 atoms, 392 k-points, 7 steps) on 16 vCPUs (AMD EPYC), summing to 2.0 min.", "r²SCAN+D4 single point with band energies (4 atoms, 16×16×16 k-mesh, bands at 145 k-points, spin-polarised): 23 s on 4 vCPUs (AMD EPYC).", "Together these used 52 vCPU-minutes."]}}